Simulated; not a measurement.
{"material": "CrB₂ on CdSe(0001)", "family": "semiconductors under one contact", "design": {"semiconductor": "CdSe", "face": "(0001)", "contact": "CrB2"}, "method": "Our DFT code. The contact is strained by up to 7% to fit the semiconductor's face, in up to eight orientations. For each, the learned potential PET-MAD searches where the two crystals end and how their outer atoms lie. Cells are ranked by its interface energy plus its energy for straining 1 nm of the contact. The lowest four, of those within 0.4 J/m² of the lowest, are relaxed in r²SCAN with PAW at 480 eV. Each alternates semiconductor and contact, with no vacuum and two interfaces, which are searched separately. Unless the face is polar, its barrier is the mean of the two. The electrostatic potential in the semiconductor's middle places the bulk's HSE06 band edges against r²SCAN's Fermi level, and the result is the mean over the cells. A cell's k-mesh is shifted to leave out the zone's centre and its other high-symmetry points, so that r²SCAN's narrow gap holds the Fermi level back less. VASP supplied the edges' small steps from the k-mesh to the true extrema, and the valence edge's rise by spin–orbit coupling.", "check_against_measurements": {"summary": "The calculated electron barriers were compared with 84 published values, for cleanly laid metals and a few silicides on 16 semiconductors, and their difference between two semiconductors under one contact was 0.42 eV off (root mean square), or 0.38 eV without two partly finished cases. Diamond, SiC, GaN and ZnO were then set aside, as their barriers had been 0.6 to 1.2 eV off in separate checks of changing the contact, and on the other eleven it was 0.30 eV off, against 0.58 eV for predicting none, with barriers that were 0.16 eV too low on average, and nearly 0.4 eV on ZnS, ZnTe and CdTe. The difference between two contacts on one III–V crystal was worse than predicting none, and so was that between two nitrides or other such compounds on Si or Ge. On Ge, counting a later comparison, six of the seven contacts that were calculated under 0.35 eV measure 0.49 to 0.60. The ordered alloys, InAs, GaSb, AlSb, AlP, BP, BAs, BeTe, CdSe, the polar faces of CdS, compound contacts on any of these but Si and Ge, hole barriers, interface energies and the effect of changing the face are unchecked.", "properties": {"electron barrier": {"bar": "missed, with an error in a change of 0.42 eV, against a bar of 0.40 and 1.50 for predicting no change, once two partly finished cases are counted", "least_change_taken_as_resolved": "0.45 eV"}}, "failed": {"a barrier's change between two contacts on one III–V crystal": "an error in a change of 0.22 eV, against a bar of 0.40 and 0.17 for predicting no change", "a barrier's change between two nitrides or other such compounds on Si or Ge": "an error in a change of 0.36 eV, against a bar of 0.40 and 0.26 for predicting no change"}}, "no_result": "3 of its 3 cells gave no result, as their electrons didn't reach self-consistency, their distances or energies were impossible, or their runs were lost.", "run_times": ["structure search with the learned potential PET-MAD, 3 runs (135 to 184 atoms): 911 to 1,263 s each on 16 vCPUs (AMD EPYC)."]}